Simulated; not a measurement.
{"series": "elimination from an adsorbed fragment, as the site's atoms change (reaction: SiH₃* → SiH* + H₂(g); crystal: Si; face: (110); cover of the other sites: H; site: two bonded surface atoms)", "what_changes": "the site's atoms", "about": "These values are gathered from the members' own records, and the series may have further members that aren't given here. A pair of members is compared in the methods that have both. The methods disagree on it if two put it in opposite orders, each by more than any stated margin, and it's otherwise too close to tell if one is within that margin. Signs are counted likewise. A percentage is null where the mean size is within the margin. Agreement between methods doesn't show that they're right.", "quantities": [{"quantity": "the largest rise on the whole way from the reactants to the products, any desorption included, in eV", "methods_and_checks": ["Plane-wave PAW DFT on slabs in the DFT code, with no zero-point terms. A learned potential proposed the structures, r²SCAN+rVV10 converged them, and any other method is a single point on those. This sort of step hasn't been checked against measurements. Where 17 of our saddles' energies from the gas were set against experiments, mostly for small molecules on silicon and metals, r²SCAN+rVV10 was off by 0.38 eV on average (70% of their mean size), and too low in 16. On the same structures the error was 0.30 eV (55%) in rev-vdW-DF2, 0.28 eV (51%) in RPBE. RPBE has no dispersion term, so can put a state that dispersion binds, as it does a large adsorbed molecule, far too high. The methods' agreement is therefore also counted without it. A value “on a cluster” is a hybrid's on the slab, corrected to the named method on a cluster that is cut from it, and so isn't independent of that hybrid's."], "members": [{"member": "at two bonded surface atoms (Ge–SiH₃ and Ge–H)", "r²SCAN+rVV10": 2.13, "CCSD(T) on a cluster": 2.31, "HSE06-D3(BJ)": 2.15, "rev-vdW-DF2": 2.02, "RPBE": 2.05, "ωB97M-V": 2.25}, {"member": "at two bonded surface atoms (Si–SiH₃ and Si–H)", "note": "Its own record lists a doubt.", "r²SCAN+rVV10": 2.18, "CCSD(T) on a cluster": 2.29, "HSE06-D3(BJ)": 2.15, "rev-vdW-DF2": 1.97, "RPBE": 2.0, "ωB97M-V": 2.25}], "agreement": {"margin": 0.03, "all methods but CCSD(T) on a cluster and RPBE": {"on_each_member's_sign": {"agree": 2, "disagree": 0}, "on_each_pair's_order": {"agree": 0, "disagree": 1}}, "all methods": {"on_each_member's_sign": {"agree": 2, "disagree": 0}, "on_each_pair's_order": {"agree": 0, "disagree": 1}}, "HSE06-D3(BJ) against r²SCAN+rVV10": {"on_each_member's_sign": {"agree": 2, "disagree": 0}, "on_each_pair's_order": {"agree": 0, "disagree": 0, "too_close_to_tell": 1}, "mean_difference": -0.005, "mean_absolute_difference_as_percent_of_the_mean_size": 1.2, "mean_absolute_difference_in_changes_between_members_as_percent_of_their_mean_size": 100.0}, "rev-vdW-DF2 against r²SCAN+rVV10": {"on_each_member's_sign": {"agree": 2, "disagree": 0}, "on_each_pair's_order": {"agree": 0, "disagree": 1}, "mean_difference": -0.16, "mean_absolute_difference_as_percent_of_the_mean_size": 7.4, "mean_absolute_difference_in_changes_between_members_as_percent_of_their_mean_size": 200.0}, "ωB97M-V against r²SCAN+rVV10": {"on_each_member's_sign": {"agree": 2, "disagree": 0}, "on_each_pair's_order": {"agree": 0, "disagree": 0, "too_close_to_tell": 1}, "mean_difference": 0.095, "mean_absolute_difference_as_percent_of_the_mean_size": 4.4, "mean_absolute_difference_in_changes_between_members_as_percent_of_their_mean_size": 100.0}, "CCSD(T) on a cluster against r²SCAN+rVV10": {"on_each_member's_sign": {"agree": 2, "disagree": 0}, "on_each_pair's_order": {"agree": 0, "disagree": 0, "too_close_to_tell": 1}, "mean_difference": 0.145, "mean_absolute_difference_as_percent_of_the_mean_size": 6.7, "mean_absolute_difference_in_changes_between_members_as_percent_of_their_mean_size": 140.0}, "RPBE against r²SCAN+rVV10": {"on_each_member's_sign": {"agree": 2, "disagree": 0}, "on_each_pair's_order": {"agree": 0, "disagree": 1}, "mean_difference": -0.13, "mean_absolute_difference_as_percent_of_the_mean_size": 6.0, "mean_absolute_difference_in_changes_between_members_as_percent_of_their_mean_size": 200.0}}}, {"quantity": "the reaction energy, in eV", "methods_and_checks": ["Plane-wave PAW DFT on slabs in the DFT code, with no zero-point terms. A learned potential proposed the structures, r²SCAN+rVV10 converged them, and any other method is a single point on those. This sort of step hasn't been checked against measurements. Where 17 of our saddles' energies from the gas were set against experiments, mostly for small molecules on silicon and metals, r²SCAN+rVV10 was off by 0.38 eV on average (70% of their mean size), and too low in 16. On the same structures the error was 0.30 eV (55%) in rev-vdW-DF2, 0.28 eV (51%) in RPBE. RPBE has no dispersion term, so can put a state that dispersion binds, as it does a large adsorbed molecule, far too high. The methods' agreement is therefore also counted without it. A value “on a cluster” is a hybrid's on the slab, corrected to the named method on a cluster that is cut from it, and so isn't independent of that hybrid's."], "members": [{"member": "at two bonded surface atoms (Ge–SiH₃ and Ge–H)", "r²SCAN+rVV10": 2.04, "HSE06-D3(BJ)": 2.02, "rev-vdW-DF2": 1.76, "RPBE": 1.71, "ωB97M-V": 2.19}, {"member": "at two bonded surface atoms (Si–SiH₃ and Si–H)", "note": "Its own record lists a doubt.", "r²SCAN+rVV10": 2.12, "HSE06-D3(BJ)": 2.12, "rev-vdW-DF2": 1.86, "RPBE": 1.8, "ωB97M-V": 2.27}], "agreement": {"margin": 0.03, "all methods but RPBE": {"on_each_member's_sign": {"agree": 2, "disagree": 0}, "on_each_pair's_order": {"agree": 1, "disagree": 0}}, "all methods": {"on_each_member's_sign": {"agree": 2, "disagree": 0}, "on_each_pair's_order": {"agree": 1, "disagree": 0}}, "HSE06-D3(BJ) against r²SCAN+rVV10": {"on_each_member's_sign": {"agree": 2, "disagree": 0}, "on_each_pair's_order": {"agree": 1, "disagree": 0}, "mean_difference": -0.01, "mean_absolute_difference_as_percent_of_the_mean_size": 0.5, "mean_absolute_difference_in_changes_between_members_as_percent_of_their_mean_size": 25.0}, "rev-vdW-DF2 against r²SCAN+rVV10": {"on_each_member's_sign": {"agree": 2, "disagree": 0}, "on_each_pair's_order": {"agree": 1, "disagree": 0}, "mean_difference": -0.27, "mean_absolute_difference_as_percent_of_the_mean_size": 13.0, "mean_absolute_difference_in_changes_between_members_as_percent_of_their_mean_size": 25.0}, "ωB97M-V against r²SCAN+rVV10": {"on_each_member's_sign": {"agree": 2, "disagree": 0}, "on_each_pair's_order": {"agree": 1, "disagree": 0}, "mean_difference": 0.15, "mean_absolute_difference_as_percent_of_the_mean_size": 7.2, "mean_absolute_difference_in_changes_between_members_as_percent_of_their_mean_size": 0.0}, "RPBE against r²SCAN+rVV10": {"on_each_member's_sign": {"agree": 2, "disagree": 0}, "on_each_pair's_order": {"agree": 1, "disagree": 0}, "mean_difference": -0.325, "mean_absolute_difference_as_percent_of_the_mean_size": 15.6, "mean_absolute_difference_in_changes_between_members_as_percent_of_their_mean_size": 12.5}}}]}